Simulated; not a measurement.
{"formula": "HgGeSe", "space_group": "C2/m", "property": "relaxed structure and formation energy", "method": {"name": "r²SCAN+rVV10", "program": "our DFT code", "known_error": "On compounds with a large volume per atom in our tests, it missed measured formation enthalpies by 0.06 eV per atom and volumes by 1.7% on average. Its competing phases and elements may have used any of our builds. Put on one zero, their energies agreed within 0.13 meV per atom in nine of ten, but about one magnetic run in fifty ended in another state."}, "notes": ["The values with spin–orbit coupling rest on a further run, with no atom moved. All the others leave it out. In our tests on six compounds, our DFT code and VASP differed by 0.01 eV per atom on average in the coupling's effect on the formation energy.", "The hull is built from a list of measured and predicted phases of these elements, in the same method. Most of those were relaxed by a learned potential and then loosely by DFT, which in a few left the potential's cell as it was.", "The states at the Fermi level are averaged over about 0.1 eV."], "caution": "Some of these results are doubtful; see the notes after them.", "values": {"formation_energy_eV_per_atom": -0.038, "energy_above_hull_meV_per_atom": 131, "cohesive_energy_eV_per_atom": 2.54, "band_gap_eV": 0.0, "states_at_fermi_level_per_eV_per_atom": 0.11, "unenhanced_sommerfeld_coefficient_mJ_per_K2_per_mol_of_atoms": 0.25, "density_g_per_cm3": 7.26, "volume_Å3_per_atom": 26.84, "magnetic_order": "none", "formation_energy_with_spin_orbit_eV_per_atom": -0.027, "band_gap_with_spin_orbit_eV": 0.0, "states_at_fermi_level_with_spin_orbit_per_eV_per_atom": 0.11, "dimensions_of_bonding": 3, "is_polar": false, "nearest_neighbours_Å": {"Ge–Se": 2.53, "Hg–Hg": 2.85}, "neighbours": {"Hg": "2 Hg at 2.85 and 2.96 Å and 2 Ge at 3.08 Å", "Ge": "3 Se (2 at 2.53 and 1 at 2.64 Å) and 2 Hg at 3.08 Å [GeSe₃, with angles of 90 and 94°]", "Se": "3 Ge (2 at 2.53 and 1 at 2.64 Å) [SeGe₃ trigonal pyramid]"}, "shortest_distances_of_other_pairs_Å": {"Ge–Ge": 3.54}, "lowest_mixture_of_other_formulas": [{"formula": "HgSe", "space_group": "P3_221", "share_of_atoms": 0.667, "formation_energy_eV_per_atom": -0.254, "structure_is_from": "the Materials Project"}, {"formula": "Ge", "share_of_atoms": 0.333}], "energy_above_that_mixture_meV_per_atom": 131}, "structure": {"cell": {"a": 17.924, "b": 3.582, "c": 5.022, "beta": 87.39}, "sites": [["Hg", "4i", 0.0407, 0, 0.2373], ["Ge", "4i", 0.3288, 0, 0.6037], ["Se", "4i", 0.1851, 0, 0.7471]], "relaxed_in": "r²SCAN+rVV10", "before_relaxation": {"source": "a calculated one from the Alexandria database", "space_group": "C2/m", "cell": {"a": 21.91, "b": 3.97, "c": 4.154, "beta": 90.16}, "sites": [["Hg", "4i", 0.0592, 0, 0.2479], ["Ge", "4i", 0.3101, 0, 0.7022], ["Se", "4i", 0.1935, 0, 0.7465]]}}, "notes_on_the_results": {"notes": ["DFT reaches this structure both by itself and after a learned potential has taken the relaxation's first steps. No distortion of lower symmetry was looked for, except any that an order of spins or orbitals brings, so the crystal may be unstable against one.", "The crystal's relaxation moved far from the starting structure.", "Through its 3 Se, Ge shares edges with 2 Ge, and corners with 2 Ge (Ge–Se–Ge 90°). That count leaves out Hg.", "The crystal's strongest bonds, judged by their lengths, formed chains before its relaxation, and now form a three-dimensional network. A bond that joins them, Hg–Ge, has shortened from 3.49 to 3.08 Å.", "The formation energy is relative to solid Hg, diamond Ge and trigonal Se.", "Another structure of this formula, one from Alexandria in space group P2_1/m, lies 59 meV per atom below the crystal. That structure has a formation energy of −0.097 eV per atom and 24.1 Å³ per atom, and is listed with 6 atoms in its primitive cell. On its own mesh of k-points, that structure's gap is zero in r²SCAN+rVV10.", "The HgSe in the mixture lies 24 meV per atom below its usual form, which is in space group F-43m (COD 9000047).", "No lower state came from starting with parallel spins.", "It has no gap, as the valence and conduction bands overlap, by at least 0.59 eV.", "With spin–orbit coupling it has no gap, as the valence and conduction bands overlap by at least 0.64 eV. Without it there is none, as they overlap by at least 0.59 eV. The two overlaps come from different k-points, so a change in them needn't all be the coupling's."]}, "run_times": {"relaxation_and_ground_state": ["The learned potential PET-MAD, first guess at the structure, which DFT may not use (6 atoms): 13 s on 4 vCPUs (AMD EPYC).", "Our DFT code, r²SCAN+rVV10 single point, 5 runs (6 atoms): from 12 s (200 k-points, light settings) to 15 s (200 k-points, spin-polarised, light settings) on 4 vCPUs (AMD EPYC), summing to 70 s.", "Our DFT code, r²SCAN+rVV10 relaxation, 5 runs (6 atoms): from 8 s (100 k-points, 6 steps) to 43 s (560 k-points, 9 steps) on 16 vCPUs (AMD EPYC), summing to 2.0 min.", "Our DFT code, r²SCAN+rVV10 relaxation (6 atoms, 60 k-points, 10 steps): 21 s on 4 vCPUs (AMD EPYC).", "Our DFT code, r²SCAN+rVV10 single point with band energies, 2 runs (6 atoms, 288 k-points): 17 s (bands at 404 k-points) and 22 s (bands at 1,263 k-points) on 16 vCPUs (AMD EPYC).", "Our DFT code, r²SCAN+rVV10 single point with band energies, 2 runs (6 atoms, 288 k-points): 17 s (bands at 24 k-points) and 17 s (bands at 15 k-points) on 4 vCPUs (AMD EPYC).", "Our DFT code, r²SCAN+rVV10 single point with density of states (6 atoms, 120 k-points, 960-point k-mesh for the density of states): 8 s on 16 vCPUs (AMD EPYC).", "Our DFT code, r²SCAN+rVV10+SOC single point with density of states (6 atoms, 120 k-points, 960-point k-mesh for the density of states): 24 s on 16 vCPUs (AMD EPYC).", "Our DFT code, r²SCAN+rVV10+SOC single point with band energies (6 atoms, 120 k-points, bands at 14 k-points): 9 s on 16 vCPUs (AMD EPYC).", "Together these used 62 vCPU-minutes."]}}